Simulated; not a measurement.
{"formula": "ScMgPd2Al4", "space_group": "Amm2", "property": "optical response and colour of a metal", "method": {"name": "r²SCAN", "program": "dft", "known_error": "In our tests on 21 metals, its reflectance near 633 nm missed the measured one by 4 percentage points in the median, but by 19 to 28 in copper, TiN and AuAl₂, and in an earlier test by 38 in VN."}, "notes": ["The spectrum is that of independent particles, without local fields or spin–orbit coupling. The free electrons' damping isn't calculated, but taken as 0.1 eV. The transitions between bands are smeared by 0.1 eV, and their lifetimes, which would smooth peaks and dips, are left out.", "A reflectance is a flat surface's at normal incidence, and the colour is that of its mirror reflection in daylight. They and ε are means over polarisations. The film is free-standing and has that mean ε, and the sunlight is AM1.5G. The sphere is far smaller than the wavelength, and a value for a range is a mean over photon energy.", "The lowest plasmon is taken as the first energy at which ε₁ rises through zero with an ε₂ under 2, or under 5 if that zero is sharp. The strongest peak of energy loss can lie far higher. Over 8 eV ε₁ often grazes zero, so the plasmon can be many eV wide, and another zero could have counted. Its energy hasn't been tested against measurement."], "structure": {"cell": {"a": 6.957, "b": 4.144, "c": 9.542}, "sites": [["Sc", "2a", 0, 0, 0], ["Mg", "2b", 0.5, 0, 0.1401], ["Pd", "2a", 0, 0, 0.2817], ["Pd", "2b", 0.5, 0, 0.8596], ["Al", "4c", 0.1984, 0, 0.7102], ["Al", "4c", 0.3025, 0, 0.4262]], "relaxed_in": "r²SCAN", "starting_structure": "a calculated one from the Open Quantum Materials Database"}, "values": {"unscreened_plasma_energy_of_free_electrons_eV": 4.67, "least_unscreened_plasma_energy_over_polarisations_eV": 4.2, "polarisation_of_plasmon_and_onset": "along b", "lowest_plasmon_eV": 15.12, "interband_onset_eV": null, "reflectance_percent": {"450 nm": 57, "550 nm": 54, "633 nm": 55, "650 nm": 55}, "permittivity_at_633_nm": {"ε1": -2.0, "ε2": 19}, "interband_ε2": {"0.5 eV": 77, "0.75 eV": 60, "1 eV": 33, "1.25 eV": 24, "1.5 eV": 20, "2 eV": 19, "3 eV": 12, "5 eV": 6.8}, "plasmonic_quality_−ε1/ε2_at_633_nm": 0.11, "colour_CIELAB": {"L*": 79, "a*": 1, "b*": -2, "C*": 2}, "sunlight_absorbed_by_an_opaque_piece_percent": 37, "daylight_through_a_10_nm_film_percent": 24, "width_of_hyperbolic_range_eV": 0.0, "absorption_of_a_small_sphere_in_water_um2_per_um3": {"400 to 700 nm": 16, "700 to 1350 nm": 5.8}, "mean_interband_ε2_from_800_to_2500_nm": 40}, "ground_state": {"method": "r²SCAN", "program": "dft", "energy_above_hull_meV_per_atom": 29, "magnetic_order": "none"}, "notes_on_the_results": {"notes": ["The free electrons' plasma energy is 4.67 eV (4.2 along a, 5.4 along b and 4.4 along c). The plasmon is given for light polarised along b, where the crystal conducts best. With the transitions between bands, the lowest plasmon lies at 15.12 eV, where that polarisation's ε₁ rises through zero and ε₂, with the free electrons' part, is 0.65.", "For light polarised along b, the ε₂ of the transitions between bands is already over 1 at 0.3 eV, the lowest energy that is looked at, so no onset is given. A clear window, in which it stays under 1 just above the plasmon, is looked for only where the plasmon lies under 5 eV.", "At 633 nm, depending on the polarisation, it reflects 53% along a, 54% along b and 57% along c, a contrast of 5 points by the unrounded values.", "The absorption of a small sphere of it in water has no strong, clear peak between 0.5 and 5 eV, but rises to 78 μm² per μm³ by 5 eV. The sphere's plasmon needs ε₁ near −3.5 and a small ε₂.", "From 2.22 eV to 2.42 eV, ε₁ is negative for one polarisation and positive for another. But to count as hyperbolic it has to be larger in size than ε₂ in both, and no such range is 0.05 eV wide. Within that stretch it comes nearest at 2.32 eV, where ε is 0.87 + 19i along a, −1.8 + 17i along b and −3.9 + 18i along c."]}, "run_times": {"this_property": ["r²SCAN single point with independent-particle optics (8 atoms, 480 k-points, 240-point k-mesh for the optics, 93 bands, k·p interpolation between the k-points): 85 s on 4 vCPUs (AMD EPYC)."]}}